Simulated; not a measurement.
{"formula": "InF2", "space_group": "C2/m", "property": "orbital make-up of the electronic states", "method": {"name": "r²SCAN, with Löwdin's projections of the states", "program": "our DFT code", "known_error": "In our tests on 61 crystals, our DFT code and VASP agreed within 0.05 eV on a centre and 1 point on a share nine times in ten, but another choice of orbitals often changes a share by 10 to 60% of itself, and typically moves a centre by 0.1 eV, or by 0.3 for an early metal's d and 0.7 for a metal's p."}, "notes": ["Our DFT code projects the states on free atoms' orbitals, made orthogonal by Löwdin's method, and our own script averages over energy, so counts and shares are approximate.", "A shell's centre is the mean energy of the middle 80% of its filled states, over all its element's atoms, and its marks are the means around their 10% and 90% points. Its count includes its share of the bonds, so a formally empty shell has one too.", "What a shell has below the lowest energy that is counted, as in the 2s bands of N, O and F, is left out, so its count can be short.", "Energies are from the valence-band top, and states are counted down to −12 eV, or −17 for In 5s. A shell may have gaps between its marks, so its centre is a mean and needn't be a level. Weight in a distant band can pull a mark far out, and the centre too.", "The shares of the highest filled and the lowest empty state are means over any states that are degenerate with them. Those within 0.3 eV can differ, since a flatter band nearby can outweigh that state.", "The rest of the states lies in shells that aren't named, such as most elements' outer s, or in no orbital, as between the atoms.", "These states are calculated without spin–orbit coupling, which would split In 5p.", "The remaining notes are on the crystal's structure and ground state.", "The gap of a halide in r²SCAN is typically 25 to 35% too narrow, by our tests."], "structure": {"cell": {"a": 9.671, "b": 3.683, "c": 6.024, "beta": 124.11}, "sites": [["In", "4i", 0.1673, 0, 0.1858], ["F", "4i", 0.215, 0, 0.8313], ["F", "4i", 0.3701, 0, 0.5849]], "relaxed_in": "r²SCAN", "starting_structure": "a calculated one from the Alexandria database"}, "values": {"filled_shells": {"In 5s": {"electrons_per_atom": 0.8, "centre_eV": -3.77, "lower_mark_eV": -6.7, "upper_mark_eV": -0.2}, "In 5p": {"electrons_per_atom": 0.8, "centre_eV": -3.33, "lower_mark_eV": -5.5, "upper_mark_eV": -0.2}, "F 2p": {"electrons_per_atom": 5.5, "centre_eV": -3.91, "lower_mark_eV": -5.7, "upper_mark_eV": -2.8}}, "shares_within_0.3_eV_of_the_valence_band_top_percent": {"In 5s": 35, "F 2p": 32, "In 5p": 29, "the rest": 4}, "shares_within_0.3_eV_of_the_conduction_band_bottom_percent": {"In 5s": 66, "F 2p": 15, "In 5p": 10, "the rest": 10}, "shares_of_the_highest_filled_state_percent": {"In 5s": 36, "F 2p": 30, "In 5p": 29, "the rest": 5}, "shares_of_the_lowest_empty_state_percent": {"In 5s": 67, "F 2p": 13, "In 5p": 9, "the rest": 11}}, "ground_state": {"method": "r²SCAN", "program": "our DFT code", "energy_above_hull_meV_per_atom": 0, "magnetic_order": "none"}, "run_times": {"this_property": ["Our DFT code, r²SCAN single point with density of states (6 atoms, 8×8×8 k-mesh, 18×18×18 k-mesh for the density of states): 22 s on 16 vCPUs (AMD EPYC)."]}}